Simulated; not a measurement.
{"material": "amorphous La₀.₈Nb₀.₂O₁.₇ on monolayer WS₂", "family": "amorphous insulators on monolayer channels", "design": {"channel": "WS2", "host": "La", "guest": "Nb", "share": 0.2, "nitrogen": 0}, "what": "one periodic stack of amorphous La₀.₈Nb₀.₂O₁.₇ and monolayer WS₂, with two interfaces", "formula": "La32Nb8W12H8O72S24", "method": "A stack is periodic, with one perfect trigonal prismatic sheet of 12 formula units between the two faces of a film of the insulator. The film was melted and quenched alone by the learned potential PET-MAD, with every mass set to 25 u, and four hydrogens on each face, which extra anions balance (two H₂O in an oxide). Restraints kept it within 21 Å, the anions apart, and each hydrogen on an anion near its face. That potential, with D3's dispersion, laid the sheet on the film and set the stack's height. Then r²SCAN+rVV10 relaxed its atoms for up to about eight steps at Γ, and r²SCAN at one other k-point lined up the sheet and the film's middle by the potentials at their atoms. The insulator's edges are medians over 6 cells of the glass alone, which PET-MAD quenched and r²SCAN relaxed. They are from PBE0 with 1/ε∞ of exact exchange, in one snapshot of PET-MAD's zero-point and 300 K vibrations. The sheet is cut from the 2H crystal, as r²SCAN+rVV10 relaxes that. Its edges are the free sheet's in HSE06, each moved as spin–orbit coupling moves r²SCAN's. The code is our DFT code, but for the crystal, the spin–orbit shifts and the glass's ε∞, which are VASP's.", "check_against_measurements": {"summary": "This method failed its check, against 20 barriers for holes by photoemission on MoS₂ and WS₂ of one or more layers. A change of insulator was 1.31 eV off (root mean square), where 0.5 was allowed and predicting no change gives 1.28. The values were 1.0 eV off, and the worst, one each of TiO₂ and ZnO, 2.5 eV. Three changes of channel on silica were 0.95 eV off, against 0.57. Six conduction edges by internal photoemission were from 0.4 eV too low to 1.4 eV too high. These figures are from before hydrogen was tethered to the anions in the melt. The channel's gap, which the barrier for electrons subtracts, is unchecked, as are the density, the permittivity and the bonds.", "properties": {}}, "caveats": ["The barriers rest on the dipoles of the film's faces, which the potential and the assumed amount of hydrogen set, and the standard errors leave that out. The potential feels no long-range field, and nothing keeps a film unpolarised. So a stack's barriers are for the film's middle, between faces whose own can differ by 2 eV. An insulator that is grown on a sheet may meet it quite differently, and its screening of the sheet's gap isn't included.", "A stack has a gap if r²SCAN gives it over 0.3 eV at its one k-point. The others are averaged in, and the mean is unsound if they are the majority.", "By our own rule, a cell is partly crystallised if its cations' strongest Bragg peak is over half a perfect crystal's. Glassy ones have 0.15 to 0.4 of it, and some lie between.", "The hybrid's gaps of these glasses can miss those of real films by about 2 eV either way. Silica's is 9.9 eV against a measured 8.9 (Afanas'ev and Stesmans, 2000).", "The quick quench leaves defects in some films, such as molecules of water, or silicon with under four anions."], "this_stack": {"electron_barrier_ev": 3.028, "hole_barrier_ev": 0.313, "r2scan_gap_at_one_k_point_ev": 1.279}, "mean_of_all_stacks": {"electron_barrier_ev": 3.035, "hole_barrier_ev": 0.305, "percent_with_a_gap": 100.0}, "partly_crystallised": false, "strongest_bragg_peak_of_the_cations": 0.282, "closest_pair_across_without_hydrogen": {"atoms": "S–O", "angstrom": 2.87}, "hydrogens_on_no_anion": 0, "oxygens_with_two_or_more_hydrogens": 0, "quench_ps": 15.6, "structure_from_learned_potential": {"lattice_angstrom": [[10.97, 0.0, 0.0], [-5.485, 9.5, 0.0], [0.0, 0.0, 25.342]], "sites_fractional": [["W", 0.1855, 0.6711, 0.06], ["S", 0.8534, 0.3362, 0.9985], ["S", 0.8519, 0.3387, 0.1213], ["W", 0.3526, 0.0046, 0.0593], ["S", 0.0186, 0.6691, 0.9983], ["S", 0.0185, 0.6706, 0.1216], ["W", 0.1855, 0.171, 0.0593], ["S", 0.8523, 0.8385, 0.9988], ["S", 0.8529, 0.8378, 0.1214], ["W", 0.3535, 0.5051, 0.0599], ["S", 0.0185, 0.1705, 0.9981], ["S", 0.021, 0.1714, 0.122], ["W", 0.5188, 0.8374, 0.0601], ["S", 0.1857, 0.504, 0.9981], ["S", 0.1868, 0.5048, 0.1214], ["W", 0.5189, 0.3366, 0.0581], ["S", 0.1847, 0.0041, 0.9977], ["S", 0.1862, 0.0051, 0.1209], ["W", 0.6848, 0.6729, 0.0594], ["S", 0.352, 0.3383, 0.9972], ["S", 0.3544, 0.3374, 0.1195], ["W", 0.8522, 0.0052, 0.0605], ["S", 0.5184, 0.6712, 0.998], ["S", 0.5193, 0.6714, 0.1223], ["W", 0.6859, 0.1706, 0.0598], ["S", 0.352, 0.8376, 0.9984], ["S", 0.3522, 0.8387, 0.1215], ["W", 0.8538, 0.504, 0.0594], ["S", 0.5209, 0.1702, 0.9972], ["S", 0.5185, 0.1718, 0.1206], ["W", 0.0191, 0.837, 0.0598], ["S", 0.6867, 0.506, 0.998], ["S", 0.6857, 0.5058, 0.1182], ["W", 0.0193, 0.3371, 0.0602], ["S", 0.6857, 0.0038, 0.9984], ["S", 0.6848, 0.0045, 0.1221], ["La", 0.0007, 0.577, 0.8459], ["La", 0.0948, 0.2766, 0.2789], ["Nb", 0.4448, 0.3279, 0.2712], ["La", 0.1983, 0.4776, 0.6216], ["O", 0.619, 0.3936, 0.225], ["La", 0.6331, 0.0883, 0.302], ["O", 0.851, 0.3488, 0.7995], ["O", 0.7919, 0.4292, 0.894], ["O", 0.7312, 0.1483, 0.4407], ["La", 0.5836, 0.6471, 0.6692], ["O", 0.8489, 0.0563, 0.6048], ["O", 0.5825, 0.4691, 0.608], ["O", 0.0362, 0.6452, 0.7576], ["O", 0.4608, 0.6657, 0.3625], ["Nb", 0.4608, 0.8232, 0.5524], ["O", 0.292, 0.2594, 0.3277], ["O", 0.4419, 0.855, 0.7862], ["O", 0.2542, 0.7143, 0.5467], ["La", 0.3851, 0.4403, 0.3897], ["O", 0.7435, 0.3164, 0.3283], ["O", 0.3226, 0.7796, 0.6835], ["O", 0.6898, 0.9316, 0.349], ["O", 0.8277, 0.8405, 0.6643], ["O", 0.0498, 0.5604, 0.6374], ["O", 0.1418, 0.9524, 0.5477], ["O", 0.0792, 0.3958, 0.7139], ["O", 0.6356, 0.027, 0.8641], ["O", 0.1664, 0.4417, 0.3517], ["O", 0.3879, 0.1133, 0.8781], ["O", 0.4365, 0.157, 0.7782], ["O", 0.4726, 0.0228, 0.3754], ["O", 0.5815, 0.4388, 0.4385], ["La", 0.3333, 0.4713, 0.877], ["O", 0.2533, 0.2708, 0.7717], ["O", 0.7703, 0.1495, 0.7085], ["O", 0.9593, 0.5951, 0.3425], ["Nb", 0.2795, 0.1488, 0.8166], ["Nb", 0.6587, 0.6214, 0.8144], ["O", 0.6993, 0.6052, 0.7444], ["O", 0.0341, 0.276, 0.453], ["Nb", 0.9818, 0.7875, 0.3201], ["O", 0.1952, 0.2613, 0.6021], ["O", 0.5183, 0.9542, 0.6035], ["Nb", 0.5386, 0.8378, 0.8437], ["La", 0.6312, 0.2346, 0.8434], ["O", 0.7053, 0.809, 0.8491], ["O", 0.0253, 0.3924, 0.5513], ["Nb", 0.5654, 0.288, 0.5974], ["O", 0.4818, 0.6313, 0.8044], ["O", 0.4444, 0.9503, 0.4963], ["O", 0.5939, 0.8119, 0.5058], ["O", 0.5464, 0.4855, 0.3156], ["La", 0.8199, 0.6057, 0.4254], ["La", 0.2747, 0.6155, 0.7483], ["La", 0.8539, 0.4702, 0.2614], ["O", 0.2959, 0.1079, 0.4442], ["Nb", 0.8161, 0.0168, 0.6767], ["La", 0.0064, 0.246, 0.7877], ["La", 0.8506, 0.17, 0.5204], ["O", 0.4378, 0.1567, 0.6446], ["O", 0.6264, 0.876, 0.6961], ["O", 0.1022, 0.8043, 0.891], ["O", 0.4405, 0.1545, 0.2796], ["O", 0.8557, 0.6976, 0.8331], ["O", 0.0541, 0.8443, 0.4016], ["La", 0.2465, 0.2012, 0.6809], ["O", 0.2709, 0.7232, 0.4212], ["La", 0.1658, 0.515, 0.4779], ["O", 0.1605, 0.4761, 0.8307], ["O", 0.7393, 0.3601, 0.6348], ["La", 0.1854, 0.8224, 0.624], ["La", 0.9565, 0.9116, 0.8826], ["La", 0.2006, 0.8646, 0.4728], ["O", 0.9499, 0.7192, 0.6108], ["La", 0.9168, 0.344, 0.3899], ["La", 0.6382, 0.732, 0.2994], ["O", 0.8033, 0.7576, 0.3636], ["O", 0.3603, 0.5025, 0.6903], ["O", 0.5573, 0.4543, 0.8499], ["O", 0.1055, 0.9845, 0.8066], ["O", 0.9411, 0.0162, 0.4928], ["O", 0.0325, 0.9839, 0.317], ["O", 0.9813, 0.0747, 0.719], ["O", 0.9524, 0.5186, 0.465], ["La", 0.2467, 0.6724, 0.3288], ["La", 0.8893, 0.4287, 0.7075], ["O", 0.6833, 0.2719, 0.5401], ["La", 0.8959, 0.865, 0.5667], ["O", 0.4511, 0.6549, 0.5874], ["O", 0.8368, 0.2286, 0.2396], ["O", 0.4757, 0.8213, 0.2659], ["La", 0.279, 0.0452, 0.3508], ["La", 0.913, 0.0065, 0.395], ["O", 0.7928, 0.6569, 0.5128], ["O", 0.3311, 0.4406, 0.4816], ["La", 0.1967, 0.1864, 0.515], ["O", 0.41, 0.7257, 0.8918], ["O", 0.1039, 0.5083, 0.2521], ["La", 0.9727, 0.8212, 0.7336], ["O", 0.1678, 0.9633, 0.6885], ["O", 0.9162, 0.0982, 0.8645], ["O", 0.4487, 0.2751, 0.536], ["O", 0.8569, 0.6982, 0.2645], ["La", 0.4991, 0.9982, 0.7052], ["O", 0.2288, 0.2276, 0.874], ["La", 0.8951, 0.5151, 0.5652], ["La", 0.5435, 0.5405, 0.5238], ["O", 0.3222, 0.3492, 0.2298], ["La", 0.5436, 0.2021, 0.461], ["La", 0.5322, 0.874, 0.4206], ["O", 0.1682, 0.8332, 0.3005], ["O", 0.9281, 0.179, 0.3386], ["H", 0.4454, 0.819, 0.2299], ["H", 0.8275, 0.2107, 0.2021], ["H", 0.6244, 0.4362, 0.1907], ["H", 0.1349, 0.5304, 0.2158], ["H", 0.7555, 0.468, 0.9196], ["H", 0.3616, 0.133, 0.9119], ["H", 0.8177, 0.0719, 0.8704], ["H", 0.2005, 0.8592, 0.9003]]}, "structure_after_r2scan": {"lattice_angstrom": [[10.97, 0.0, 0.0], [-5.485, 9.5, 0.0], [0.0, 0.0, 25.342]], "sites_fractional": [["W", 0.2493, 0.7058, 0.0601], ["S", 0.9173, 0.3733, 0.9974], ["S", 0.9152, 0.3729, 0.1209], ["W", 0.4158, 0.0393, 0.0597], ["S", 0.0839, 0.7061, 0.9986], ["S", 0.0825, 0.7052, 0.1225], ["W", 0.2484, 0.2062, 0.0596], ["S", 0.9167, 0.8734, 0.9991], ["S", 0.9158, 0.8736, 0.122], ["W", 0.4163, 0.5397, 0.0591], ["S", 0.0821, 0.2065, 0.9976], ["S", 0.0824, 0.206, 0.1221], ["W", 0.5821, 0.8728, 0.0595], ["S", 0.248, 0.5385, 0.9977], ["S", 0.2502, 0.5389, 0.1217], ["W", 0.583, 0.373, 0.0581], ["S", 0.2476, 0.0382, 0.9984], ["S", 0.2498, 0.0405, 0.1221], ["W", 0.7486, 0.7068, 0.06], ["S", 0.4144, 0.3723, 0.9965], ["S", 0.4177, 0.3733, 0.1199], ["W", 0.9158, 0.0409, 0.0599], ["S", 0.5834, 0.7071, 0.9974], ["S", 0.5815, 0.7057, 0.1218], ["W", 0.7485, 0.2059, 0.0587], ["S", 0.4152, 0.8724, 0.9975], ["S", 0.4161, 0.8732, 0.1218], ["W", 0.9169, 0.5402, 0.0593], ["S", 0.5814, 0.2044, 0.9967], ["S", 0.5828, 0.2076, 0.1207], ["W", 0.0832, 0.8721, 0.0606], ["S", 0.7509, 0.543, 0.9975], ["S", 0.7498, 0.5396, 0.1203], ["W", 0.0825, 0.3722, 0.06], ["S", 0.7489, 0.0388, 0.9972], ["S", 0.7484, 0.0399, 0.1214], ["La", 0.9753, 0.5518, 0.846], ["La", 0.0758, 0.2784, 0.2804], ["Nb", 0.4168, 0.3209, 0.2666], ["La", 0.1754, 0.4597, 0.6206], ["O", 0.5945, 0.3995, 0.2182], ["La", 0.6236, 0.085, 0.3075], ["O", 0.8272, 0.3272, 0.8005], ["O", 0.763, 0.4001, 0.9], ["O", 0.7128, 0.1379, 0.4399], ["La", 0.5527, 0.6323, 0.6728], ["O", 0.8212, 0.0447, 0.6056], ["O", 0.5582, 0.4587, 0.6104], ["O", 0.0173, 0.6243, 0.7595], ["O", 0.4438, 0.6578, 0.3648], ["Nb", 0.4423, 0.8118, 0.5531], ["O", 0.2712, 0.2576, 0.3244], ["O", 0.4107, 0.832, 0.7912], ["O", 0.2364, 0.7051, 0.5452], ["La", 0.3723, 0.433, 0.3897], ["O", 0.7144, 0.3133, 0.336], ["O", 0.3045, 0.7711, 0.6857], ["O", 0.6748, 0.9263, 0.353], ["O", 0.7917, 0.8229, 0.661], ["O", 0.0352, 0.5507, 0.6385], ["O", 0.1242, 0.9383, 0.5459], ["O", 0.0538, 0.3757, 0.7138], ["O", 0.6207, 0.9969, 0.8652], ["O", 0.1462, 0.4378, 0.352], ["O", 0.3687, 0.0724, 0.877], ["O", 0.424, 0.1379, 0.7783], ["O", 0.4463, 0.0065, 0.375], ["O", 0.5692, 0.4414, 0.4391], ["La", 0.3126, 0.4332, 0.8643], ["O", 0.2422, 0.2608, 0.7805], ["O", 0.7493, 0.1382, 0.7104], ["O", 0.9382, 0.5942, 0.3441], ["Nb", 0.2634, 0.121, 0.8169], ["Nb", 0.6424, 0.5985, 0.8094], ["O", 0.6888, 0.5828, 0.7404], ["O", 0.0159, 0.2626, 0.4505], ["Nb", 0.9647, 0.7885, 0.3214], ["O", 0.1715, 0.241, 0.6034], ["O", 0.4953, 0.9379, 0.6059], ["Nb", 0.5217, 0.809, 0.8413], ["La", 0.6134, 0.2039, 0.8454], ["O", 0.6978, 0.7962, 0.8355], ["O", 0.0057, 0.3816, 0.5502], ["Nb", 0.5497, 0.2827, 0.5973], ["O", 0.4662, 0.6106, 0.7971], ["O", 0.4326, 0.9448, 0.4981], ["O", 0.5738, 0.7953, 0.5067], ["O", 0.5238, 0.4819, 0.3097], ["La", 0.808, 0.6098, 0.4291], ["La", 0.2428, 0.6007, 0.7471], ["La", 0.8179, 0.4633, 0.2685], ["O", 0.2842, 0.1109, 0.4418], ["Nb", 0.7883, 0.001, 0.6774], ["La", 0.9752, 0.2233, 0.785], ["La", 0.8304, 0.1604, 0.5208], ["O", 0.4275, 0.1511, 0.646], ["O", 0.6033, 0.8634, 0.7021], ["O", 0.0859, 0.7891, 0.8912], ["O", 0.4289, 0.1587, 0.276], ["O", 0.8262, 0.6593, 0.8382], ["O", 0.044, 0.8474, 0.4002], ["La", 0.2412, 0.2029, 0.6826], ["O", 0.2521, 0.7136, 0.4214], ["La", 0.1501, 0.507, 0.4775], ["O", 0.1346, 0.4541, 0.8293], ["O", 0.726, 0.3608, 0.6341], ["La", 0.1824, 0.824, 0.6218], ["La", 0.9387, 0.891, 0.8742], ["La", 0.1905, 0.8608, 0.471], ["O", 0.9465, 0.7262, 0.6231], ["La", 0.9007, 0.3442, 0.3915], ["La", 0.6233, 0.7303, 0.3024], ["O", 0.7896, 0.7577, 0.3661], ["O", 0.3304, 0.4694, 0.6894], ["O", 0.539, 0.431, 0.8465], ["O", 0.0904, 0.9611, 0.802], ["O", 0.922, 0.0065, 0.4934], ["O", 0.0146, 0.9854, 0.3171], ["O", 0.9528, 0.0496, 0.7193], ["O", 0.9388, 0.5192, 0.4663], ["La", 0.2303, 0.6716, 0.3294], ["La", 0.8664, 0.416, 0.7076], ["O", 0.6706, 0.27, 0.5398], ["La", 0.8827, 0.8594, 0.569], ["O", 0.4286, 0.6425, 0.5894], ["O", 0.8032, 0.2312, 0.2385], ["O", 0.4609, 0.8195, 0.2684], ["La", 0.2628, 0.0438, 0.349], ["La", 0.9, 0.0123, 0.3967], ["O", 0.7796, 0.6482, 0.5192], ["O", 0.3133, 0.4316, 0.4821], ["La", 0.1799, 0.1783, 0.5143], ["O", 0.4129, 0.6885, 0.8931], ["O", 0.0759, 0.5064, 0.2537], ["La", 0.955, 0.8066, 0.7211], ["O", 0.1626, 0.9617, 0.6879], ["O", 0.9036, 0.0854, 0.8676], ["O", 0.4316, 0.2664, 0.5364], ["O", 0.8345, 0.6965, 0.266], ["La", 0.4766, 0.9875, 0.7094], ["O", 0.2153, 0.185, 0.8792], ["La", 0.8844, 0.5133, 0.5673], ["La", 0.5261, 0.5347, 0.5258], ["O", 0.2859, 0.3275, 0.2235], ["La", 0.5314, 0.2012, 0.4606], ["La", 0.5144, 0.8641, 0.4226], ["O", 0.1493, 0.8313, 0.2996], ["O", 0.8945, 0.1776, 0.3354], ["H", 0.4305, 0.8232, 0.233], ["H", 0.7858, 0.2145, 0.2013], ["H", 0.6178, 0.4876, 0.2015], ["H", 0.1056, 0.5375, 0.2179], ["H", 0.715, 0.4535, 0.9032], ["H", 0.3373, 0.0944, 0.9094], ["H", 0.8029, 0.0535, 0.8714], ["H", 0.1872, 0.8498, 0.89]]}, "definitions": "The barrier for holes is the channel's valence edge less the insulator's, and that for electrons is the insulator's conduction edge less the channel's. By our own rule, the glass's valence edge passes over one filled level for every 20 anions, which in oxides usually puts it 0.2 to 0.7 eV under the highest, and with nitrogen can put it further. Its conduction edge passes over up to as many empty levels that are spread over fewer than ten atoms.", "run_times": ["r²SCAN and HSE06 on the channel in our DFT code, 2 runs (3 to 12 atoms): 22 to 28 s each on 16 vCPUs (AMD EPYC, Intel Xeon).", "melt, quench and vibrations of the glass with PET-MAD, 6 runs (92 atoms): 1,123 to 1,785 s each on 4 vCPUs (AMD EPYC, Intel Xeon).", "r²SCAN relaxation of the glass in our DFT code, 6 runs (92 atoms): 192 to 1,268 s each on 16 vCPUs (AMD EPYC, Intel Xeon).", "levels of the glass in our DFT code, once with HSE06 and twice with dielectric-dependent PBE0, 6 runs (92 atoms): 231 to 415 s each on 16 vCPUs (AMD EPYC, Intel Xeon).", "melt and quench of the film with PET-MAD, 16 runs (120 atoms): 794 to 2,094 s each on 4 vCPUs (AMD EPYC, Intel Xeon).", "relaxation of the sheet on the film with PET-MAD and D3, 16 runs (156 atoms): 284 to 570 s each on 4 vCPUs (AMD EPYC, Intel Xeon).", "r²SCAN+rVV10 relaxation of the stack in our DFT code, 16 runs (156 atoms): 83 to 172 s each on 16 vCPUs (AMD EPYC, Intel Xeon)."]}